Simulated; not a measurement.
{"formula": "Mn2CrSi", "space_group": "Fm-3m", "property": "orbital make-up of the electronic states", "method": {"name": "r²SCAN, with Löwdin's projections of the states", "program": "our DFT code", "known_error": "In our tests on 61 crystals, our DFT code and VASP agreed within 0.05 eV on a centre and 1 point on a share nine times in ten, but another choice of orbitals often changes a share by 10 to 60% of itself, and typically moves a centre by 0.1 eV, or by 0.3 for an early metal's d and 0.7 for a metal's p."}, "notes": ["Our DFT code projects the states on free atoms' orbitals, made orthogonal by Löwdin's method, and our own script averages over energy, so counts and shares are approximate.", "A shell's centre is the mean energy of the middle 80% of its filled states, over all its element's atoms, and its marks are the means around their 10% and 90% points. Its count includes its share of the bonds, so a formally empty shell has one too.", "Energies are from the Fermi level, and states are counted down to −12 eV, or −17 for Cr 3d and Si 3p. A shell may have gaps between its marks, so its centre is a mean and needn't be a level. Weight in a distant band can pull a mark far out, and the centre too.", "Densities of states are of both spins, and are converged to about 5%, except beside narrow peaks and in dips. Those at the Fermi level are averaged over about 0.1 eV, so beside a steep edge they take in its tail.", "The rest of the states lies in shells that aren't named, such as most elements' outer s, or in no orbital, as between the atoms. Most metals' empty p shells aren't projected on, so their neighbours' counts and shares take in part of that weight.", "The remaining notes are on the crystal's structure and ground state.", "r²SCAN puts the magnetic metals Cr, Fe and Co too low in energy beside many of their compounds, so one that has been made can seem unstable, most of all where that element is among its competing phases.", "r²SCAN can give a metal moments that are too large, or that the real one lacks, and can choose the wrong order.", "r²SCAN's large moments on Mn made several metals' volumes over 5% too large in our tests."], "values": {"filled_shells": {"Mn 3d": {"electrons_per_atom": 5.7, "centre_eV": -3.36, "lower_mark_eV": -5.1, "upper_mark_eV": -1.3}, "Cr 3d": {"electrons_per_atom": 5.1, "centre_eV": -2.71, "lower_mark_eV": -4.9, "upper_mark_eV": -0.8}, "Si 3p": {"electrons_per_atom": 3.5, "centre_eV": -4.33, "lower_mark_eV": -6.5, "upper_mark_eV": -1.1}}, "states_at_the_fermi_level_per_eV_per_atom": 0.94, "mean_states_per_eV_per_atom_in_ranges_from_the_fermi_level": {"−1.5 to 0 eV": 0.51, "−0.3 to 0 eV": 0.61, "0 to 0.3 eV": 1.17, "0 to 1.5 eV": 0.9}, "shares_at_the_fermi_level_percent": {"Mn 3d": 55, "Cr 3d": 26, "Si 3p": 9, "the rest": 9}, "states_at_the_fermi_level_per_eV_per_atom_of_its_element": {"Mn 3d": 1.03, "Cr 3d": 0.98, "Si 3p": 0.34}}, "structure": {"cell": {"a": 6.005}, "sites": [["Mn", "8c", 0.25, 0.25, 0.25], ["Cr", "4a", 0, 0, 0], ["Si", "4b", 0.5, 0.5, 0.5]], "relaxed_in": "r²SCAN", "starting_structure": "a calculated one from the Alexandria database"}, "ground_state": {"method": "r²SCAN", "program": "our DFT code", "energy_above_hull_meV_per_atom": 142, "magnetic_order": "ferrimagnetic"}, "notes_on_the_results": {"notes": ["Within 1.5 eV of the Fermi level the density of states, per eV and atom and averaged over about 0.1 eV, is highest (1.18) at +0.15 eV. Within 1.5 eV of the Fermi level it is lowest (0.34) at −0.85 eV."]}, "run_times": {"this_property": ["Our DFT code, r²SCAN single point with density of states (4 atoms, 10×10×10 k-mesh, 19×19×19 k-mesh for the density of states, spin-polarised): 21 s on 4 vCPUs (AMD EPYC)."]}}